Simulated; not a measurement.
{"formula": "KAl2(PO4)2(OH)·4H2O", "space_group": "Pba2", "property": "surface energy and band edges", "of": {"face": "(0 1 0)", "terminations": ["O, with H at 0.08 Å, O (out of OH) at 0.29 Å, H (out of OH) at 0.50 Å and O at 0.81 Å beneath it as cut", "O, with H at 0.08 Å, O (out of OH) at 0.29 Å, H (out of OH) at 0.50 Å and O at 0.80 Å beneath it as cut"]}, "method": {"name": "r²SCAN+rVV10 on a slab, with HSE06 for the band edges that are marked so", "program": "dft", "known_error": "In our tests on ten faces, ionisation energies were on average 0.4 eV off in HSE06 and 0.8 in r²SCAN, and up to 1.1 and 1.7 too low (MgO), and seven faces' affinities 0.3 and 0.4 eV off on average, and up to 0.9 and 1.2; the surface energy is untested."}, "notes": ["The band edges are the crystal's own, and leave out the face's states in the gap, which either side may hold.", "Layers, chains or molecules can stay where the learned potential left them, with forces under the limit, so the outer atoms' moves are unsure.", "The cut isn't flat, but goes round some atoms.", "The cut breaks 11.9 K–O (2.80 to 3.38 Å) and 4.0 Al–O (1.82 Å) bonds per nm², besides 7.9 H···O (1.68 to 1.75 Å) hydrogen bonds, for the two new faces together.", "The slab's two sides differ, so its energy and stress are their means, and any pair of numbers is in the order of the terminations.", "The slab is bare and stoichiometric. A learned potential (PET-OMat) chose its cut and starting positions, from which r²SCAN+rVV10 relaxed it, with its middle held. A reconstruction may have been missed.", "The remaining notes are on the crystal's structure and ground state.", "The gap in r²SCAN+rVV10 is typically 20 to 30% too narrow, by our tests."], "caution": "Some of these results are doubtful; see the notes after them.", "values": {"mean_surface_energy_J_per_m2": 0.74, "ionisation_energy_eV": [7.33, 7.19], "electron_affinity_eV": [1.71, 1.57], "ionisation_energy_hse06_eV": [8.19, 8.04], "electron_affinity_hse06_eV": [1.26, 1.12], "filled_surface_states_above_valence_top_eV": 0.3, "mean_tensile_surface_stress_averaged_over_directions_N_per_m": 0.4, "outer_atoms_move_out_from_slab_middle_A": [{"O": 0.05}, {"O": 0.02}]}, "structure": {"cell": {"a": 9.239, "b": 9.784, "c": 5.455}, "sites": [["K", "2a", 0, 0, -0.0121], ["Al", "4c", 0.143, 0.3916, 0.0412], ["H", "2b", 0, 0.5, 0.3631], ["H", "4c", 0.0153, 0.7354, 0.3512], ["H", "4c", 0.1501, 0.2217, 0.3891], ["H", "4c", 0.2091, 0.8759, 0.4342], ["H", "4c", 0.2381, 0.5325, 0.4114], ["P", "4c", 0.1466, 0.6744, 0.7867], ["O", "2b", 0, 0.5, 0.1868], ["O", "4c", 0.0195, 0.3294, 0.8025], ["O", "4c", 0.0753, 0.2425, 0.2644], ["O", "4c", 0.1854, 0.7045, 0.5169], ["O", "4c", 0.2141, 0.5361, 0.8564], ["O", "4c", 0.202, 0.7867, 0.9573], ["O", "4c", 0.2288, 0.9519, 0.3199]], "relaxed_in": "r²SCAN+rVV10", "starting_structure": "a calculated one from the Materials Project", "slab": {"atoms": 162, "thickness_A": 29.4, "surface_cell": {"a": 5.45, "b": 9.24, "gamma": 90.0}}}, "ground_state": {"method": "r²SCAN+rVV10", "program": "dft", "energy_above_hull_meV_per_atom": 0, "magnetic_order": "none"}, "notes_on_the_results": {"notes": ["Relaxing forms new H–O bonds of 0.97 Å.", "It moves H atoms by up to 2.4 Å, so the values are of a face that has rearranged, and may no longer end as it was cut."]}, "run_times": {"this_property": ["The learned potential PET-OMat, first guess at the structure, which DFT may not use (54 atoms): 15 s on 4 vCPUs (AMD EPYC).", "The learned potential PET-OMat, screening and relaxations of candidate slabs, 6 runs: from 12 s (at most 128 atoms) to 28 min (at most 200 atoms, 7 faces) on 16 vCPUs (AMD EPYC), summing to 68 min.", "r²SCAN+rVV10 relaxation in a fixed cell, 5 runs (cell with vacuum): from 72 s (108 atoms, 6 k-points, 17 steps) to 3.2 min (108 atoms, 6 k-points, 14 steps) on 16 vCPUs, summing to 9.4 min.", "r²SCAN+rVV10 single point, 17 runs: from 6 s (54 atoms, 32 k-points) to 17 min (270 atoms, 30 k-points, cell with vacuum) on 16 vCPUs, summing to 39 min.", "r²SCAN+rVV10 single point with band energies, 3 runs: from 13 s (54 atoms, 16 k-points, bands at 1 k-point) to 3.2 min (162 atoms, 12 k-points, bands at 22 k-points, cell with vacuum) on 16 vCPUs (Intel Xeon), summing to 6.6 min.", "r²SCAN+rVV10 single point with band energies (54 atoms, 12 k-points, bands at 1 k-point): 37 s on 4 vCPUs (Intel Xeon).", "HSE06 single point, 3 runs: from 27 s (54 atoms, 12 k-points) to 4.0 min (108 atoms, 6 k-points, cell with vacuum) on 16 vCPUs, summing to 5.5 min.", "Together these used 34 vCPU-hours.", "These runs were for 4 cuts of its faces together."]}}